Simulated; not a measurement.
{"formula": "Ca2TaWN5", "space_group": "Cmc2_1", "property": "Bader charges", "method": {"name": "r²SCAN, with Bader's analysis of the density", "program": "our DFT code", "known_error": "In our tests on over 100 crystals, our DFT code's and VASP's mean charges of an element differed by 0.01 e in the median, and by about 0.3 e at most, in perchlorates, where our DFT code's match a calculation with all the electrons."}, "notes": ["Sites are numbered by element in the order of the structure's list, and are given only where an element's atoms differ by 0.05 e or more.", "A Bader charge is not an oxidation state: in a salt it's usually smaller, and in an alloy it also counts how the atoms share the space.", "Our own script averages the atoms' charges, and gives any maximum of the density on a bond between two like atoms of a non-metal or metalloid to those atoms.", "The values leave out spin–orbit coupling.", "The remaining notes are on the crystal's structure and ground state.", "The gap in r²SCAN is typically 20 to 30% too narrow, by our tests."], "values": {"mean_charges_e": {"Ca": 1.52, "Ta": 2.47, "W": 2.46, "N": -1.6}, "charges_of_unlike_sites_e": {"N1": -1.54, "N2": -1.7, "N3": -1.58, "N4": -1.65, "N5": -1.51}, "mean_basin_volumes_Å3": {"Ca": 12.0, "Ta": 10.7, "W": 10.9, "N": 15.0}}, "structure": {"cell": {"a": 3.286, "b": 13.36, "c": 10.987}, "sites": [["Ca", "4a", 0, 0.0917, 0], ["Ca", "4a", 0, 0.1481, 0.3468], ["Ta", "4a", 0, 0.2284, 0.6222], ["W", "4a", 0, 0.4517, 0.2266], ["N", "4a", 0, 0.0478, 0.6367], ["N", "4a", 0, 0.2754, 0.0108], ["N", "4a", 0, 0.3138, 0.2584], ["N", "4a", 0, 0.3655, 0.6622], ["N", "4a", 0, 0.4941, 0.8765]], "relaxed_in": "r²SCAN", "starting_structure": "a calculated one from the Alexandria database"}, "ground_state": {"method": "r²SCAN", "program": "our DFT code", "energy_above_hull_meV_per_atom": 62, "magnetic_order": "none"}, "run_times": {"this_property": ["Our DFT code, r²SCAN single point with Bader charges (18 atoms, 180 k-points): 50 s on 4 vCPUs (AMD EPYC)."]}}